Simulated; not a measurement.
{"formula": "ScGa3N4", "space_group": "Cm", "property": "shifts of the vibrations at Γ with pressure", "method": {"name": "harmonic modes at Γ, from force constants by perturbation theory in r²SCAN, in cells with 2% less and more volume, with the shape and atoms relaxed", "program": "The DFT code, with our own scripts for the modes and their slopes", "known_error": "In our tests on 14 insulators without moments, half of 62 measured slopes, all under 10 cm⁻¹ per GPa, were met within 0.4, and nine in ten within 1.1."}, "notes": ["A Grüneisen parameter is −d ln ν/d ln V, and a slope is that times the frequency over the bulk modulus, both at zero pressure and 0 K.", "In our tests, two codes' Grüneisen parameters differed by up to 0.15 for lines above 170 cm⁻¹, and mostly by up to 0.4 for those from 90 to 150, and none under 90 was compared. For a line near 90 cm⁻¹ that pressure softens fast, they were −5.9 and −4.4.", "Polar modes are taken at their transverse frequencies.", "The cell's angles change too, so the axes' changes needn't add up to the volume's.", "The remaining notes are on the crystal's structure and ground state.", "The gap in r²SCAN is typically 20 to 30% too narrow, by our tests."], "structure": {"cell": {"a": 11.922, "b": 3.263, "c": 5.664, "beta": 118.33}, "sites": [["Sc", "2a", 0, 0, 0], ["Ga", "2a", 0.2433, 0, 0.9038], ["Ga", "2a", 0.4974, 0, 0.4916], ["Ga", "2a", 0.7493, 0, 0.4161], ["N", "2a", 0.057, 0, 0.7067], ["N", "2a", 0.3067, 0, 0.3015], ["N", "2a", 0.5645, 0, 0.242], ["N", "2a", 0.8014, 0, 0.8011]], "relaxed_in": "r²SCAN", "starting_structure": "an ordered model of a disordered alloy, made by putting other elements into a structure from the Materials Project or the Crystallography Open Database and relaxing it with the learned potential PET-OMat"}, "values": {"highest_mode_slope_cm-1_per_GPa": 4.2, "highest_mode_gruneisen_parameter": 1.07, "least_gruneisen_parameter_of_modes_from_50_cm-1": -0.4, "modes": [{"frequency_cm-1": 140, "symmetry": "A″", "allowed_in": "Raman and infrared", "gruneisen_parameter": -0.4, "slope_cm-1_per_GPa": -0.3, "kinetic_energy_and_motion": "Ga 65%, Sc 20%"}, {"frequency_cm-1": 143, "symmetry": "A′", "allowed_in": "Raman and infrared", "gruneisen_parameter": -0.3, "slope_cm-1_per_GPa": -0.2, "kinetic_energy_and_motion": "Ga 74%"}, {"frequency_cm-1": 160, "symmetry": "A′", "allowed_in": "Raman and infrared", "gruneisen_parameter": -0.2, "slope_cm-1_per_GPa": -0.2, "kinetic_energy_and_motion": "Ga 58%, Sc 30%"}, {"frequency_cm-1": 164, "symmetry": "A″", "allowed_in": "Raman and infrared", "gruneisen_parameter": 0.0, "slope_cm-1_per_GPa": 0.0, "kinetic_energy_and_motion": "Ga 81%"}, {"frequency_cm-1": 165, "symmetry": "A′", "allowed_in": "Raman and infrared", "gruneisen_parameter": -0.2, "slope_cm-1_per_GPa": -0.1, "kinetic_energy_and_motion": "Ga 78%"}, {"frequency_cm-1": 181, "symmetry": "A″", "allowed_in": "Raman and infrared", "gruneisen_parameter": -0.27, "slope_cm-1_per_GPa": -0.3, "kinetic_energy_and_motion": "Ga 53%, Sc 34%"}, {"frequency_cm-1": 312, "symmetry": "A′", "allowed_in": "Raman and infrared", "gruneisen_parameter": 1.21, "slope_cm-1_per_GPa": 2.1, "kinetic_energy_and_motion": "Ga 98%"}, {"frequency_cm-1": 344, "symmetry": "A′", "allowed_in": "Raman and infrared", "gruneisen_parameter": 0.93, "slope_cm-1_per_GPa": 1.8, "kinetic_energy_and_motion": "Ga 57%, Sc 37%"}, {"frequency_cm-1": 364, "symmetry": "A′", "allowed_in": "Raman and infrared", "gruneisen_parameter": 0.93, "slope_cm-1_per_GPa": 1.9, "kinetic_energy_and_motion": "Ga 54%, Sc 40%"}, {"frequency_cm-1": 490, "symmetry": "A′", "allowed_in": "Raman and infrared", "gruneisen_parameter": 1.65, "slope_cm-1_per_GPa": 4.5, "kinetic_energy_and_motion": "N 84%, Ga 15%; stretches Ga–N"}, {"frequency_cm-1": 502, "symmetry": "A′", "allowed_in": "Raman and infrared", "gruneisen_parameter": 1.77, "slope_cm-1_per_GPa": 5.0, "kinetic_energy_and_motion": "N 86%; stretches Ga–N"}, {"frequency_cm-1": 502, "symmetry": "A″", "allowed_in": "Raman and infrared", "gruneisen_parameter": 1.75, "slope_cm-1_per_GPa": 4.9, "kinetic_energy_and_motion": "N 85%; stretches Ga–N"}, {"frequency_cm-1": 530, "symmetry": "A″", "allowed_in": "Raman and infrared", "gruneisen_parameter": 1.78, "slope_cm-1_per_GPa": 5.3, "kinetic_energy_and_motion": "N 91%; stretches Ga–N"}, {"frequency_cm-1": 548, "symmetry": "A″", "allowed_in": "Raman and infrared", "gruneisen_parameter": 1.77, "slope_cm-1_per_GPa": 5.5, "kinetic_energy_and_motion": "N 89%; stretches Ga–N"}, {"frequency_cm-1": 553, "symmetry": "A′", "allowed_in": "Raman and infrared", "gruneisen_parameter": 1.55, "slope_cm-1_per_GPa": 4.8, "kinetic_energy_and_motion": "N 88%; stretches Ga–N"}, {"frequency_cm-1": 567, "symmetry": "A′", "allowed_in": "Raman and infrared", "gruneisen_parameter": 1.45, "slope_cm-1_per_GPa": 4.6, "kinetic_energy_and_motion": "N 83%; stretches Sc–N"}, {"frequency_cm-1": 591, "symmetry": "A′", "allowed_in": "Raman and infrared", "gruneisen_parameter": 1.36, "slope_cm-1_per_GPa": 4.5, "kinetic_energy_and_motion": "N 81%, Sc 18%; stretches Sc–N and Ga–N"}, {"frequency_cm-1": 597, "symmetry": "A″", "allowed_in": "Raman and infrared", "gruneisen_parameter": 1.33, "slope_cm-1_per_GPa": 4.5, "kinetic_energy_and_motion": "N 79%, Sc 21%; stretches Sc–N"}, {"frequency_cm-1": 642, "symmetry": "A′", "allowed_in": "Raman and infrared", "gruneisen_parameter": 1.34, "slope_cm-1_per_GPa": 4.8, "kinetic_energy_and_motion": "N 97%; stretches Ga–N"}, {"frequency_cm-1": 655, "symmetry": "A′", "allowed_in": "Raman and infrared", "gruneisen_parameter": 1.35, "slope_cm-1_per_GPa": 5.0, "kinetic_energy_and_motion": "N 99%; stretches Ga–N"}, {"frequency_cm-1": 700, "symmetry": "A′", "allowed_in": "Raman and infrared", "gruneisen_parameter": 1.07, "slope_cm-1_per_GPa": 4.2, "kinetic_energy_and_motion": "N 99%; stretches Sc–N and Ga–N"}], "bulk_modulus_GPa": 178, "percent_change_of_axes_for_1_percent_of_volume": {"a": 0.35, "b": 0.33, "c": 0.31}}, "ground_state": {"method": "r²SCAN", "program": "dft", "energy_above_hull_meV_per_atom": 135, "magnetic_order": "none"}, "notes_on_the_results": {"notes": ["A separate calculation of its harmonic spectrum, by frozen waves, found no imaginary mode at its own wavevectors."]}, "run_times": {"this_property": ["r²SCAN relaxation in a fixed cell, 7 runs (8 atoms, 384 k-points): from 8 s (2 steps) to 14 s (5 steps) on 16 vCPUs (AMD EPYC), summing to 76 s.", "r²SCAN DFPT Γ-point phonons with their ground state, 3 runs (8 atoms, 160 k-points): 19 to 20 s each on 16 vCPUs (AMD EPYC), summing to 58 s.", "Together these used 36 vCPU-minutes."]}}